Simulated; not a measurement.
{"formula": "NbB2", "space_group": "P6/mmm", "property": "relaxed structure and ground state", "method": {"name": "B3LYP", "program": "dft", "in_general": "The crystal is relaxed with density functional theory in a plane-wave PAW code, using B3LYP, a hybrid functional that was fitted to molecules, with a fifth of exact exchange, with spin. DFT starts from a learned potential's guess (PET-MAD or PET-OMat) where that lies near the starting structure, and from the starting structure too where the guess goes far. A few collinear magnetic orders are tried wherever a moment survives, and the relaxation keeps the starting symmetry unless such an order lowers it. All this is at 0 K, for perfectly ordered crystals, without zero-point energy, spin–orbit coupling, a Hubbard U or long-range dispersion forces. Here r²SCAN relaxes each crystal first and searches its magnetic orders. B3LYP then relaxes it again on a coarser k-mesh, and its energy is corrected to the usual mesh by the change that r²SCAN shows between the two. In HSE06, where we tested it, that leaves an error of about 2 meV per atom in an insulator, and up to 20 in a metal. Where both functionals give a crystal no moments and a gap of over 0.15 eV, and r²SCAN shows that the coarser mesh displaces its structure, that is corrected in the same way."}, "notes": ["B3LYP began from r²SCAN's result, and ran on a coarser k-mesh. Its energy is corrected to the usual mesh by the change that r²SCAN shows between the two, which in a metal leaves it uncertain by 5 to 20 meV per atom."], "structure": {"cell": {"a": 3.104, "c": 3.362}, "sites": [["Nb", "1a", 0, 0, 0], ["B", "2d", "1/3", "2/3", 0.5]], "relaxed_in": "B3LYP", "starting_structure": "a calculated one from the Materials Project", "before_relaxation": {"space_group": "P6/mmm", "cell": {"a": 3.111, "c": 3.345}, "sites": [["Nb", "1a", 0, 0, 0], ["B", "2d", "1/3", "2/3", 0.5]]}}, "values": {"volume_Å3_per_atom": 9.35, "density_g_per_cm3": 6.78, "formation_energy_eV_per_atom": -0.651, "band_gap_eV": 0.0, "magnetic_order": "none"}, "notes_on_the_results": {"notes": ["Relaxed NbB₂: space group P6/mmm, 3 atoms in the primitive cell, 9.35 Å³ per atom, 6.78 g/cm³", "Neighbours: Nb has 12 B at 2.46 Å and 8 Nb (6 at 3.10 and 2 at 3.36 Å). B has 3 B at 1.79 Å and 6 Nb at 2.46 Å.", "Formation energy: −0.651 eV per atom, from bcc Nb (space group Im-3m) and α-rhombohedral B (space group R-3m).", "Magnetism: no moments. No lower state with moments came from a search in r²SCAN, or from a start with high spins in B3LYP.", "r²SCAN had relaxed the crystal to 9.23 Å³ per atom.", "Band gap (B3LYP): none, so it is a metal."]}, "run_times": {"this_calculation": ["r²SCAN single point, 6 runs (3 atoms): from 2 s (11×11×11 k-mesh, light settings) to 5 s (8,820 k-points) on 4 vCPUs (AMD EPYC), summing to 19 s.", "r²SCAN relaxation, 2 runs (3 atoms, 6 steps): 4 s (1,584 k-points) and 8 s (8,820 k-points) on 4 vCPUs (AMD EPYC).", "B3LYP single point, 3 runs (3 atoms, 10×10×10 k-mesh): from 23 s to 37 s (both of those: spin-polarised) on 16 vCPUs, summing to 89 s.", "B3LYP relaxation (3 atoms, 10×10×10 k-mesh, 5 steps): 46 s on 16 vCPUs (AMD EPYC).", "Together these used 38 vCPU-minutes."]}}